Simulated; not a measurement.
{"formula": "Cs3TaS4", "space_group": "Pnma", "property": "lattice thermal conductivity", "of": {"temperature_K": 600}, "method": {"name": "the phonons' Boltzmann equation with three-phonon, four-phonon and isotope scattering, and wave-like tunnelling between branches, on forces from r²SCAN+rVV10", "program": "The DFT code, phono3py 4.13 and FourPhonon 1.3, with our own scripts for the force constants", "known_error": "In our tests near 300 K, some in PBEsol, crystals that were too anharmonic for this method or had imaginary modes came out at 0.3 to 4 times the measured value."}, "notes": ["An element's sites are numbered in the order in which the structure lists them.", "Wavevectors q are in the reciprocal axes of the conventional cell.", "The values leave out spin–orbit coupling.", "The remaining notes are on the crystal's structure and ground state.", "The gap in r²SCAN+rVV10 is typically 20 to 30% too narrow, by our tests."], "caution": "Some of these results are doubtful; see the notes after them.", "values": {"conductivity_W_per_m_K": null}, "structure": {"cell": {"a": 9.91, "b": 11.494, "c": 9.93}, "sites": [["Cs", "4c", 0.1492, 0.25, 0.0872], ["Cs", "8d", 0.0461, 0.5393, 0.2915], ["Ta", "4c", 0.2222, 0.25, 0.5179], ["S", "4c", 0.0095, 0.25, 0.43], ["S", "4c", 0.2076, 0.25, 0.7461], ["S", "8d", 0.1678, 0.5861, 0.9522]], "relaxed_in": "r²SCAN+rVV10", "starting_structure": "a measured one from the Crystallography Open Database"}, "ground_state": {"method": "r²SCAN+rVV10", "program": "dft", "energy_above_hull_meV_per_atom": 0, "magnetic_order": "none"}, "notes_on_the_results": {"notes": ["The conductivity isn't settled, since at 600 K the calculated widths of its phonons are on average 18.3% of their frequencies, counting none as over 100%, and we trust this perturbation theory only up to 8%. Without four-phonon scattering, whose calculated rates are unsure once they are so high, the mean width would be 10.1%. The fitted force constants give no imaginary phonon.", "The solution itself came to 0.22 W/(m K), as a mean over directions. That and the figures below may be far off, and count as no values. In our tests, crystals that were too anharmonic mostly came out at 0.4 to 0.9 times their measured conductivities, but CuI at 4 times. The force constants were fitted to the forces in 46 randomly displaced supercells, with Born charges found by perturbation theory with r²SCAN.", "By direction, the solution came to 0.22 W/(m K) along a, 0.24 along b and 0.20 along c.", "The heat capacity is 1.15 MJ/(m³ K). In displacements as large as classical thermal motion's, the cubic forces are 28% of the harmonic ones. The strongest bonds set that figure, which says little of a loosely held atom. Over all the modes, most of which carry little heat, the phonons' widths are on average 18.3% of their frequencies, and would be 10.1% without four-phonon scattering. Four-phonon collisions make 33% of the scattering of those that carry the heat.", "Half of the heat is carried by phonons below 22 cm⁻¹, and nine tenths below 70, in a spectrum that reaches 443 and whose widest gap runs from 186 to 411. Half is carried by free paths of over 1.4 nm, in modes that hold 0.97% of the heat capacity. Half is carried by phonons that are faster than 1.1 km/s, and half by those that live longer than 1.4 ps. These medians follow whichever modes still carry the heat, so more scattering can raise them.", "By frequency, in steps of 10 cm⁻¹ from zero, the shares of the heat are 19, 27, 17, 11, 8, 4, 4, 3 and 3%, with 5% above 90. By branch, counted from the lowest at each wavevector, the first 6 carry 9, 26, 13, 10, 4 and 1%, and the other 90 together 36%.", "These are the 8 modes with the largest shares of the heat on this mesh of 125 wavevectors, each with its number of equivalent wavevectors, its frequency, speed and lifetime, and their joint share: branch 2 at q = (0, 0, 1/5), ×2, 9 cm⁻¹, 1.3 km/s, 24 ps, 8.2%; branch 2 at q = (1/5, 0, 0), ×2, 9 cm⁻¹, 1.3 km/s, 23 ps, 8.1%; branch 4 at q = (1/5, 0, 0), ×2, 18 cm⁻¹, 2.5 km/s, 3.8 ps, 4.8%; branch 3 at q = (0, 1/5, 0), ×2, 14 cm⁻¹, 2.3 km/s, 4.4 ps, 3.8%; branch 3 at q = (0, 0, 1/5), ×2, 18 cm⁻¹, 2.5 km/s, 2.0 ps, 2.6%; branch 2 at q = (1/5, 0, 1/5), ×4, 15 cm⁻¹, 1.5 km/s, 2.6 ps, 1.9%; branch 3 at q = (2/5, 0, 1/5), ×4, 21 cm⁻¹, 1.4 km/s, 3.5 ps, 1.6%; branch 3 at q = (1/5, 0, 2/5), ×4, 22 cm⁻¹, 1.4 km/s, 3.2 ps, 1.5%. The modes nearest Γ also stand for the longer waves that the mesh misses, so their shares, and those of the lowest frequencies, depend on the mesh. The four-phonon rates are sampled at random, so the lifetime and share of a mode that is scattered mostly that way can be far off.", "It would be 24% higher without four-phonon scattering, the same with one isotope of each element, and the same by relaxation times. Tunnelling between modes gives 74% of it, or 0.16 W/(m K), which is left out of the shares of the heat above. Our own correction for the longest sound waves, which phono3py's mesh samples poorly, gives 4% of the conductivity. In grains of 100 nm, whose walls scatter every phonon, it is 0.22 W/(m K), or 100% as much. That includes 0.16 W/(m K) of tunnelling, which was calculated again with the walls' scattering added to the modes' widths. Of the heat in those grains, tunnelling aside, half is carried below 24 cm⁻¹ and nine tenths below 73, and the lowest three branches carry 45%. With tunnelling, the conductivity within such a grain is 0.21 W/(m K) along a, 0.24 along b and 0.20 along c. Tunnelling isn't calculated again for the mean values without four-phonon scattering and with one isotope of each element, but is held at 0.16 W/(m K).", "By the fitted force constants, the lowest optical mode at Γ is 18 cm⁻¹, moving the atoms mostly along b, with 75% of its kinetic energy on Cs (58% on Cs1 and 17% on Cs2), 13% on Ta and 12% on S (11% on S3); and the lowest mode of the waves that double the cell, at q = (1/2, 0, 1/2), is 14 cm⁻¹, moving the atoms mostly along b, with 67% of its kinetic energy on Cs (45% on Cs1 and 22% on Cs2), 16% on Ta and 16% on S (14% on S3). Under 40 cm⁻¹ the fit can be off by tens of cm⁻¹, and can hide a weak instability. A mode can be low because its atoms are heavy, so these shares needn't show which atom is held most loosely.", "At 600 K its phonons are strongly damped. Heat then also shifts their frequencies, which is left out, and can change the value by a third or more.", "A separate calculation of its harmonic spectrum, by frozen waves, found no imaginary mode at its own wavevectors."]}, "run_times": {"this_property": ["Drawing of randomly displaced supercells: 2 s on 4 vCPUs (AMD EPYC).", "r²SCAN+rVV10 single point, 50 runs: from 19 s (128 atoms, 2 k-points) to 84 s (160 atoms, 4 k-points) on 16 vCPUs (AMD EPYC), summing to 34 min.", "r²SCAN DFPT permittivity and Born charges with their ground state (32 atoms, 8 k-points, further k-points of its own for the field's response): 60 s on 16 vCPUs (AMD EPYC).", "phono3py and FourPhonon, phonon Boltzmann transport with three-phonon scattering and randomly sampled four-phonon processes, after a fit of force constants to given forces (32 atoms, 125 three-phonon q-points): 4.4 min on 16 vCPUs (AMD EPYC).", "Together these used 10 vCPU-hours."]}}